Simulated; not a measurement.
{"formula": "ZnO", "crystal": "ZnO", "space_group": "P6_3mc", "property": "how much a point defect lowers the lattice thermal conductivity", "of": {"defect": "Au on Zn's site", "site": "2b (0.3333, 0.6667, -0.0003)", "charge": -1, "unpaired_electrons": 0, "guest's_distance_from_that_site_in_r²SCAN_Å": 0.73, "masses_amu": {"Au": 197.0, "Zn": 65.4}, "1e20_per_cm3_as_percent_of_the_atoms": 0.12}, "series": ["Defects on Zn's site in ZnO, at a charge of −1, as scatterers of heat", "Au on Zn's site in ZnO, at each charge, as a scatterer of heat", "Au on Zn's site in different crystals, at a charge of −1, as a scatterer of heat"], "method": {"programs": "VASP 6.6.1 for the forces, phono3py 4.13 for three-phonon scattering and the Boltzmann equation, FourPhonon 1.3 for four-phonon scattering, and our own scripts for the sum over the three lowest branches, isotope scattering (by Tamura's formula), relaxations, force constants and T-matrix", "steps": ["The defect's spin and starting structure were taken from a separate search of ours in VASP, among several structures.", "It was relaxed in r²SCAN in supercells of 72 and 192 sites, and from r²SCAN's structure in HSE06 and in PBEsol in 72, each at that method's own lattice constants, in a uniform background charge. Since one k-point can distort a defect in the small supercell, r²SCAN relaxed it there with 3 symmetric ones, and the force that one alone then leaves was taken out of the other two methods' relaxations. Its distances and stretching constants are given for the large supercell in r²SCAN, and for the small one in the other two.", "In each of those, force constants were calculated for the guest and its first neighbours, and for any far-moved or spin-bearing atoms and their neighbours, by moves of ±0.02 Å, with symmetry used for equivalent atoms. In r²SCAN's small supercell that was done for the nearest 20 atoms, out to about the second neighbours, and every method takes the outer ones' part from there. HSE06 and PBEsol take the change from the small supercell to the large one from r²SCAN. Further out, to about 9 Å, the change in the force constants comes from the defect's strain and the pure crystal's third-order constants.", "Each phonon's rate of scattering is the T-matrix's, which holds to all orders for one defect in an endless crystal (after Mingo and others, 2010). It's averaged over the defect's orientations, multiplied by the concentration, and added to the phonon's other rates. A rate that is given for a frequency is a weighted mean over the phonons within about 12% of it, each scaled to it as the fourth power (or within about 20% and as the square, for the pure crystal's). So near a sharp resonance it can be far from the rate at that very frequency. Mass and bonds interfere, so their separate parts don't add up to the whole. A resonance here is a frequency at which one scattering channel's phase shift rises through an odd multiple of π/2, where that channel scatters as strongly as it can. It may be sharp or very broad, and is counted only if the shift goes on by at least 0.1π before it falls back. The shifts are found with the crystal's spectrum smoothed over about 0.2% of its highest frequency, so a resonance that needs a sharper feature of that spectrum, such as a flat band's edge, isn't counted. In 200 tests on coarser grids of frequencies and wavevectors, 96% gave the same result within 3%. In the others the lowest resonance moved by up to 60%, or was found on only one grid.", "The pure crystal was relaxed in each method, at 0 K and with no thermal expansion. HSE06's was relaxed in r²SCAN with the hybrid's change in the forces and stress added, as found in a supercell of 72 atoms.", "Its harmonic force constants come from moving each atom by ±0.02 Å, in r²SCAN in a supercell of 192 atoms. HSE06's and PBEsol's are those, plus the method's own difference from r²SCAN in 72 atoms. Each supercell has one k-point, away from Γ, and a cutoff of 420 eV. The dipoles' long-range part has VASP's Born charges in PBEsol, and the electronic permittivity in r²SCAN from our DFT code. It's multiplied by 1.09 in HSE06 and 0.88 in PBEsol, as fitted to their distant force constants.", "Its third- and fourth-order constants were fitted to the forces in small, randomly shaken supercells, in r²SCAN and in PBEsol. HSE06 has no fit of its own. It takes r²SCAN's, with the third order multiplied by 0.94, the ratio of the two methods' cubic forces in one shaken supercell.", "The conductivity is the lattice's alone, with three-phonon, four-phonon and natural isotope scattering, and is a mean over directions unless one is named. Relaxation times were summed over a mesh of 10,625 wavevectors, except in the three lowest branches, which our own script summed over 6,000 distinct ones that crowd towards Γ. There the three- and four-phonon rates are interpolated, with the three-phonon ones near Γ calculated on meshes two and four times as fine. For longer waves than were calculated, both are taken to fall as the square of the frequency. What the full solution of the Boltzmann equation adds to the relaxation times' result was taken from a mesh of 2,025 wavevectors, and the tunnelling between branches was added."], "known_error": "This method missed our pass mark against measurements at 300 K. For 11 impurities that give few free carriers, r²SCAN's added thermal resistivity is typically off by a factor of 1.6, either way, where the mark was 1.5. The worst three are off by 2.5 to 3, and the conductivity itself typically by 22%. Of 21 pairs of their samples that differ clearly, 15 are in the right order. A twelfth impurity gave no result. No oxide is in that check. It's much worse for dopants that give free carriers. For five in Si, 3C-SiC and GaN, the measured added resistivity is typically four times r²SCAN's, and can be far more, probably because the carriers' own scattering is left out. So these values aren't those of a crystal with that many free carriers. The change in the force constants is cut off beyond the nearest atoms, in every method alike. Against r²SCAN's own forces for a frozen sound wave, on ten dopants, that put the bonds' part of the scattering off by about 10% in the middle of the acoustic band, and by a typical factor of 1.5 (2.7 at worst) at the lowest frequencies tested, either way. Against published calculations of 12 defects, r²SCAN's added resistivity is within 40% for nine. For three shallow dopants it's about two to four times smaller than theirs, which we haven't explained."}, "results": {"r²SCAN": {"mean_conductivity_at_300_K_without_free_carriers_W_per_m_K": {"pure": 45.6, "1e17 per cm³": 45.5, "1e18 per cm³": 44.4, "1e19 per cm³": 37.8, "1e20 per cm³": 21.5, "1e21 per cm³": 7.35}, "defects_per_cm3_that_lower_it_by": {"a tenth": 4.7e+18, "half": 8.5e+19}, "with_1e20_defects_per_cm3": {"fall_at_300_K_percent": 53, "added_thermal_resistivity_at_300_K_m_K_per_kW": 24, "conductivity_at_300_K_with_part_of_the_scattering_W_per_m_K": {"the change of mass alone": 28.5, "the change of the bonds alone": 28.8}, "other_conductivities_W_per_m_K": {"across c, at 300 K": {"pure": 44.1, "with_defects": 20.3}, "along c, at 300 K": {"pure": 48.6, "with_defects": 24.0}, "at 200 K": {"pure": 77.9, "with_defects": 28.7}, "at 400 K": {"pure": 31.5, "with_defects": 17.3}, "at 600 K": {"pure": 18.9, "with_defects": 12.2}, "with boundaries that limit free paths to 20 nm, at 300 K": {"pure": 11.0, "with_defects": 8.34}, "with boundaries that limit free paths to 100 nm, at 300 K": {"pure": 22.2, "with_defects": 13.2}, "with boundaries that limit free paths to 1000 nm, at 300 K": {"pure": 36.3, "with_defects": 17.4}}, "below_which_half_of_the_heat_is_carried_by_relaxation_times_at_300_K": {"frequency_THz": {"pure": 2.4}, "free_path_nm": {"pure": 98}}, "mean_scattering_rates_of_phonons_at_300_K_per_ns": {"1.5 THz": {"by_the_defects": 110, "by_their_mass_alone": 10, "by_their_bonds_alone": 4.4, "in_the_pure_crystal": 14}, "2 THz": {"by_the_defects": 120, "by_their_mass_alone": 85, "by_their_bonds_alone": 35, "in_the_pure_crystal": 22}, "3 THz": {"by_the_defects": 70, "by_their_mass_alone": 29, "by_their_bonds_alone": 64, "in_the_pure_crystal": 72}, "4 THz": {"by_the_defects": 67, "by_their_mass_alone": 26, "by_their_bonds_alone": 65, "in_the_pure_crystal": 120}}}, "lowest_resonance": {"frequency_THz": 1.5}, "the_guest's_neighbours": [{"to": "1 O", "distance_Å": 2.06, "stretching_constant_eV_per_Å2": 11.0}, {"to": "1 O", "distance_Å": 2.07, "stretching_constant_eV_per_Å2": 10.3}, {"to": "1 Zn", "distance_Å": 2.57, "stretching_constant_eV_per_Å2": 4.4}, {"to": "2 O", "distance_Å": 2.62, "stretching_constant_eV_per_Å2": 1.0}], "Zn's_neighbours_in_the_pure_crystal": [{"to": "3 O", "distance_Å": 1.97, "stretching_constant_eV_per_Å2": 6.0}, {"to": "1 O", "distance_Å": 1.98, "stretching_constant_eV_per_Å2": 5.6}], "principal_stiffnesses_against_moving_that_atom_alone_eV_per_Å2": {"Au": [4.6, 7.6, 22.1], "Zn in the pure crystal": [10.8, 11.5, 11.5]}}, "HSE06": {"mean_conductivity_at_300_K_without_free_carriers_W_per_m_K": {"pure": 51.5, "1e17 per cm³": 51.4, "1e18 per cm³": 49.9, "1e19 per cm³": 41.8, "1e20 per cm³": 24.1, "1e21 per cm³": 8.6}, "defects_per_cm3_that_lower_it_by": {"a tenth": 3.9e+18, "half": 8.2e+19}, "with_1e20_defects_per_cm3": {"fall_at_300_K_percent": 53, "added_thermal_resistivity_at_300_K_m_K_per_kW": 22, "conductivity_at_300_K_with_part_of_the_scattering_W_per_m_K": {"the change of mass alone": 31.2, "the change of the bonds alone": 33.1}, "other_conductivities_W_per_m_K": {"across c, at 300 K": {"pure": 50.4, "with_defects": 23.1}, "along c, at 300 K": {"pure": 53.7, "with_defects": 26.0}, "at 200 K": {"pure": 88.8, "with_defects": 32.7}, "at 400 K": {"pure": 35.4, "with_defects": 19.1}, "at 600 K": {"pure": 21.1, "with_defects": 13.4}, "with boundaries that limit free paths to 20 nm, at 300 K": {"pure": 11.0, "with_defects": 8.38}, "with boundaries that limit free paths to 100 nm, at 300 K": {"pure": 22.6, "with_defects": 13.4}, "with boundaries that limit free paths to 1000 nm, at 300 K": {"pure": 39.1, "with_defects": 18.4}}, "below_which_half_of_the_heat_is_carried_by_relaxation_times_at_300_K": {"frequency_THz": {"pure": 2.3}, "free_path_nm": {"pure": 140}}, "mean_scattering_rates_of_phonons_at_300_K_per_ns": {"1.5 THz": {"by_the_defects": 64, "by_their_mass_alone": 8.1, "by_their_bonds_alone": 3.1, "in_the_pure_crystal": 11}, "2 THz": {"by_the_defects": 160, "by_their_mass_alone": 68, "by_their_bonds_alone": 16, "in_the_pure_crystal": 18}, "3 THz": {"by_the_defects": 65, "by_their_mass_alone": 34, "by_their_bonds_alone": 67, "in_the_pure_crystal": 66}, "4 THz": {"by_the_defects": 67, "by_their_mass_alone": 29, "by_their_bonds_alone": 65, "in_the_pure_crystal": 130}}}, "lowest_resonance": {"frequency_THz": 1.7}, "the_guest's_neighbours": [{"to": "1 O", "distance_Å": 2.05, "stretching_constant_eV_per_Å2": 11.4}, {"to": "1 O", "distance_Å": 2.07, "stretching_constant_eV_per_Å2": 10.4}, {"to": "1 Zn", "distance_Å": 2.59, "stretching_constant_eV_per_Å2": 4.2}, {"to": "2 O", "distance_Å": 2.61, "stretching_constant_eV_per_Å2": 0.9}], "Zn's_neighbours_in_the_pure_crystal": [{"to": "3 O", "distance_Å": 1.98, "stretching_constant_eV_per_Å2": 5.6}, {"to": "1 O", "distance_Å": 1.99, "stretching_constant_eV_per_Å2": 5.2}], "principal_stiffnesses_against_moving_that_atom_alone_eV_per_Å2": {"Au": [4.4, 6.7, 22.8], "Zn in the pure crystal": [10.6, 11.4, 11.4]}}, "PBEsol": {"mean_conductivity_at_300_K_without_free_carriers_W_per_m_K": {"pure": 44.0, "1e17 per cm³": 43.8, "1e18 per cm³": 42.8, "1e19 per cm³": 36.3, "1e20 per cm³": 20.9, "1e21 per cm³": 7.26}, "defects_per_cm3_that_lower_it_by": {"a tenth": 4.6e+18, "half": 8.7e+19}, "with_1e20_defects_per_cm3": {"fall_at_300_K_percent": 52, "added_thermal_resistivity_at_300_K_m_K_per_kW": 25, "conductivity_at_300_K_with_part_of_the_scattering_W_per_m_K": {"the change of mass alone": 27.5, "the change of the bonds alone": 28.3}, "other_conductivities_W_per_m_K": {"across c, at 300 K": {"pure": 42.8, "with_defects": 19.9}, "along c, at 300 K": {"pure": 46.3, "with_defects": 23.1}, "at 200 K": {"pure": 75.2, "with_defects": 28.1}, "at 400 K": {"pure": 30.4, "with_defects": 16.7}, "at 600 K": {"pure": 17.9, "with_defects": 11.7}, "with boundaries that limit free paths to 20 nm, at 300 K": {"pure": 10.4, "with_defects": 7.84}, "with boundaries that limit free paths to 100 nm, at 300 K": {"pure": 20.8, "with_defects": 12.4}, "with boundaries that limit free paths to 1000 nm, at 300 K": {"pure": 34.5, "with_defects": 16.7}}, "below_which_half_of_the_heat_is_carried_by_relaxation_times_at_300_K": {"frequency_THz": {"pure": 2.2}, "free_path_nm": {"pure": 110}}, "mean_scattering_rates_of_phonons_at_300_K_per_ns": {"1.5 THz": {"by_the_defects": 100, "by_their_mass_alone": 12, "by_their_bonds_alone": 4.3, "in_the_pure_crystal": 13}, "2 THz": {"by_the_defects": 110, "by_their_mass_alone": 97, "by_their_bonds_alone": 31, "in_the_pure_crystal": 22}, "3 THz": {"by_the_defects": 66, "by_their_mass_alone": 28, "by_their_bonds_alone": 60, "in_the_pure_crystal": 77}, "4 THz": {"by_the_defects": 63, "by_their_mass_alone": 23, "by_their_bonds_alone": 63, "in_the_pure_crystal": 120}}}, "lowest_resonance": {"frequency_THz": 1.5}, "the_guest's_neighbours": [{"to": "1 O", "distance_Å": 2.05, "stretching_constant_eV_per_Å2": 11.6}, {"to": "1 O", "distance_Å": 2.06, "stretching_constant_eV_per_Å2": 10.7}, {"to": "1 Zn", "distance_Å": 2.57, "stretching_constant_eV_per_Å2": 4.5}, {"to": "2 O", "distance_Å": 2.57, "stretching_constant_eV_per_Å2": 1.0}], "Zn's_neighbours_in_the_pure_crystal": [{"to": "4 O", "distance_Å": 1.97, "stretching_constant_eV_per_Å2": 5.6}], "principal_stiffnesses_against_moving_that_atom_alone_eV_per_Å2": {"Au": [4.6, 7.7, 23.2], "Zn in the pure crystal": [10.4, 10.9, 10.9]}}}, "agreement": "At 300 K, 1e20 of these defects per cm³ lower the mean conductivity by 53% in r²SCAN, 53% in HSE06 and 52% in PBEsol. So the methods agree closely on the added resistivity, whose largest value is 1.13 times the smallest. Beside that of the Zn that it replaces, the guest's mean stiffness is 1% higher in r²SCAN, 1% higher in HSE06 and 11% higher in PBEsol. In every method the changes of mass and of the bonds scatter about equally. The lowest resonance is at 1.5 THz in r²SCAN, 1.7 THz in HSE06 and 1.5 THz in PBEsol.", "structure": {"host": {"cell_in_Å": {"r²SCAN": {"a": 3.241, "c": 5.22}, "HSE06": {"a": 3.255, "c": 5.244}, "PBEsol": {"a": 3.236, "c": 5.225}}, "sites_in_r²SCAN": [["Zn", "2b", 0.3333, 0.6667, -0.0003], ["O", "2b", 0.3333, 0.6667, 0.3793]], "starting_structure": "a measured one from the Crystallography Open Database"}, "the_guest's_place_in_r²SCAN_as_fractions_of_the_cell": [0.439, 0.562, 0.081], "nearby_atoms_in_r²SCAN_in_Å_from_the_guest_with_x_along_a_and_y_in_the_plane_of_a_and_b": [["Au", 0.0, 0.0, 0.0], ["O", 1.37, -0.79, -1.33], ["O", -0.65, 0.37, 1.94], ["Zn", 1.14, -0.66, 2.21], ["O", -0.52, 2.31, -1.11], ["O", -2.26, -0.71, -1.11], ["Zn", 1.12, -2.54, -0.41], ["Zn", 2.75, 0.3, -0.41], ["O", 1.14, -2.55, 1.59], ["O", 2.78, 0.29, 1.59], ["Zn", -0.54, 2.28, 2.23], ["Zn", -2.25, -0.68, 2.23], ["Zn", 1.09, 3.07, -0.42], ["Zn", -2.11, -2.48, -0.43], ["Zn", 1.1, -0.64, -3.23]]}, "notes": {"on all the methods": ["These values are for this defect alone, spread at random, with no clusters or precipitates. The higher concentrations may be far more than the crystal can dissolve.", "A charged defect comes with free carriers or with other defects that balance its charge, and their own scattering is left out, as is any heat that carriers conduct. For a shallow dopant, the free carriers can scatter more than the dopant does.", "The charge's pull on the ions is included only within the supercell. In 16 tests in r²SCAN, carrying it on to 11 Å by Coulomb's law typically raised the added resistivity by about 10% (from −4 to +21%), so it's probably a little low here, unless other charges screen that pull. The rates at the lowest frequencies typically rose by half, and at most nearly threefold, while some others fell. In 56 more tests it moved the lowest resonance by over 10% in about a tenth, and at most by a factor of two.", "In r²SCAN the guest has moved 0.7 Å off the site of the Zn that it replaces, so it isn't a plain substitution.", "Spin–orbit coupling is left out.", "In r²SCAN, the added resistivity at 1e20 per cm³ changes by 4.5% without the finest mesh of wavevectors, by relaxation times, and by 1.7% if the second neighbours' own force constants come from the strain alone.", "The pure crystal's own force constants and scattering rates were calculated once beforehand, in 715 core-hours, which the runs below leave out.", "VASP prints its BRMIX warning once in a charged cell's first, rough run, since that starts from neutral atoms' density. That one is harmless."]}, "run_times": ["r²SCAN relaxation in VASP, 4 runs (72 to 192 atoms): 386 to 3,139 s each on 32 vCPUs (AMD EPYC, Intel Xeon).", "r²SCAN relaxation in VASP (72 atoms): 228 s on 16 vCPUs (Intel Xeon).", "r²SCAN force constants in VASP, 4 runs (72 atoms): 1,069 to 6,882 s each on 16 vCPUs (AMD EPYC, Intel Xeon).", "the change in the force constants, and the supercell's stability, 8 runs: 1 to 2 s each on 4 vCPUs (AMD EPYC, Intel Xeon).", "r²SCAN force constants in VASP, 8 runs (192 atoms): 2,441 to 4,721 s each on 32 vCPUs (Intel Xeon).", "the T-matrix, and the Boltzmann equation in phono3py, 3 runs: 192 to 195 s each on 16 vCPUs (AMD EPYC, Intel Xeon).", "the scattering's phase shifts, for any resonances, 3 runs: 54 to 77 s each on 16 vCPUs (AMD EPYC).", "HSE06 relaxation in VASP (72 atoms): 821 s on 32 vCPUs (Intel Xeon).", "HSE06 force constants in VASP, 8 runs (72 atoms): 1,433 to 2,090 s each on 32 vCPUs (AMD EPYC, Intel Xeon).", "PBEsol relaxation in VASP (72 atoms): 384 s on 16 vCPUs (AMD EPYC).", "PBEsol force constants in VASP (72 atoms): 2,753 s on 16 vCPUs (Intel Xeon)."]}